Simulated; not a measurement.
{"formula": "InVF2", "space_group": "R-3m", "property": "magnetic ordering temperature, exchange couplings and magnons", "method": {"name": "r²SCAN linear response, with a classical Monte Carlo", "program": "The DFT code and UppASD 6.0.2"}, "notes": ["These values belong to the calculated collinear order, which may well not be the real one, and another order would have others.", "The spins are turned slightly, with all the electrons free to relax, and the energy is mapped on E = −Σ J e·e over pairs of unit vectors, so a positive J favours parallel spins.", "The response leaves out the U with which the crystal was relaxed.", "The model leaves out anisotropy, which can hold a collinear order against a small gain.", "The Curie–Weiss temperature is much rougher than an ordering temperature, and can have the wrong sign where couplings compete.", "A coupling's neighbours are the number of such pairs that an atom of its first site has, on average.", "The remaining notes are on the crystal's structure and ground state.", "r²SCAN+U+rVV10 can choose the wrong magnetic order, or give one to a crystal that really has none."], "caution": "Some of these results are doubtful; see the notes after them.", "structure": {"cell": {"a": 3.198, "c": 24.943}, "sites": [["In", "3a", 0, 0, 0], ["V", "3b", 0, 0, 0.5], ["F", "6c", 0, 0, 0.1276]], "relaxed_in": "r²SCAN+U+rVV10 (U = 1 eV on V)", "starting_structure": "a calculated one from the Alexandria database"}, "values": {"neel_temperature_K": null, "mean_field_temperature_K": null, "curie_weiss_temperature_K": -124, "model_keeps_the_order": false, "magnon_bandwidth_meV": null, "mean_spins_with_what_they_induce_μB": {"V": 2.99}, "chief_couplings": [{"pair": "V–V", "distance_Å": 3.2, "neighbours": 4, "spins": "opposed", "J_meV": -6.57}, {"pair": "V–V", "distance_Å": 3.2, "neighbours": 2, "spins": "parallel", "J_meV": -3.01}, {"pair": "V–V", "distance_Å": 5.54, "neighbours": 6, "spins": "67% opposed", "J_meV": 0.03}, {"pair": "V–V", "distance_Å": 6.4, "neighbours": 4, "spins": "parallel", "J_meV": 0.04}, {"pair": "V–V", "distance_Å": 6.4, "neighbours": 2, "spins": "parallel", "J_meV": 0.01}]}, "ground_state": {"method": "r²SCAN+U+rVV10", "program": "dft", "energy_above_hull_meV_per_atom": 211, "magnetic_order": "antiferromagnetic"}, "notes_on_the_results": {"notes": ["An oxide or a halide without a gap is often a false metal, whose couplings can be far from the real crystal's.", "In this calculation it is a metal.", "All of one atom's couplings add up to: V +20.4 meV. In such a sum each counts as positive where it favours this order. The model fades them out between 12 and 24 Å, and each sum is of the faded ones, though the chief couplings are given whole. Pairs that the crystal's symmetry relates have different couplings in this order, which no Heisenberg model on a rigid lattice would give. One cause may be that the order strains the cell, so that the pairs' lengths differ from those listed by up to 0.05 Å. The couplings are therefore averaged for all but the magnons, and then add up to: V +10.9 meV. In the model, parallel spins lie 21 meV per spin above this order, with the structure held.", "Cooled in UppASD, the model ends in a spiral or canted state, 2.7 meV per spin below this order. That gain is 32.9% of the cooled state's energy. In that state the V–V pairs at 3.20 Å that are parallel in this order have a mean cosine of −0.50, and the V–V pairs at 3.20 Å that are opposed in this order have a mean cosine of −0.50.", "In a classical Monte Carlo (UppASD) the cooled state orders at 20 K, against 63 K in mean field. Since that state isn't the collinear order that was calculated, neither of its temperatures is given as a value. Couplings from small turns may not hold so far from the calculated order, so they suggest only that turning some spins would lower it. In one direction its order has next to no stiffness, since its layers or chains are hardly coupled or since couplings cancel, and a lone layer or chain of such spins never quite orders. So the Monte Carlo's figure is only an estimate: the temperature at which the order spreads across the finite sample that was simulated, or across one of its layers. Whether and where the real crystal orders would depend on its anisotropy and on quantum fluctuations, which are left out.", "The response is on a k-mesh of 675 points, with a smearing of 0.1 eV.", "A metal's distant couplings converge slowly. In our test on 142 metals of up to 16 atoms, by the force theorem, a k-mesh 1.5 times as fine, with the couplings faded out by 36 Å, changed the mean-field temperature by a median 1%. It changed those stiffnesses and magnon speeds that we would give as values by a median 3%, and one in ten by over 14%, and it reversed the order's stability against small turns in 9 of the metals.", "The remaining notes are on the crystal's structure and ground state.", "The crystal's strongest bonds, judged by their lengths, formed layers before its relaxation, and now form a three-dimensional network.", "In its magnetic order, a distortion strains the crystal by up to 1.1%, which is averaged out in the structure that is given.", "The crystal comes out as a metal with its U, which suits insulators: a U favours moments, and an order of charges or orbitals that would open a gap can be missed."]}, "run_times": {"this_property": ["r²SCAN single point (8 atoms, 135 k-points, spin-polarised, light settings): 26 s on 4 vCPUs (AMD EPYC).", "r²SCAN single point with exchange couplings (8 atoms, 675 k-points, spin-polarised): 13 min on 8 vCPUs (Intel Xeon).", "UppASD, classical Heisenberg Monte Carlo temperature scan with the model's ground state and spin waves (2 spins and 766 couplings per cell, supercells of some thousands of spins): 13 min on 2 vCPUs (AMD EPYC).", "Together these used 2.2 vCPU-hours."]}}